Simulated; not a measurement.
{"formula": "Ba2GeO4", "space_group": "P2_1/c", "property": "relaxed structure and formation energy", "method": {"name": "r²SCAN", "program": "dft", "known_error": "On oxides and halides in our tests, it missed measured formation enthalpies by 0.07 eV per atom and volumes by 1% on average. Its competing phases and elements may have used any of our builds. Put on one zero, their energies agreed within 0.13 meV per atom in nine of ten, but about one magnetic run in fifty ended in another state."}, "notes": ["The hull is built from a list of measured and predicted phases of these elements, in the same method. Most of those were relaxed by a learned potential and then loosely by DFT, which in a few left the potential's cell as it was.", "A label such as Ba1 counts that element's sites, in the structure's order.", "The formation energy is relative to bcc Ba, diamond Ge and O₂ molecules.", "The relaxed crystal is itself among the listed phases, one from the Materials Project.", "The gap in r²SCAN is typically 20 to 30% too narrow, by our tests."], "structure": {"cell": {"a": 9.049, "b": 11.055, "c": 11.087, "beta": 95.42}, "sites": [["Ba", "4e", 0.0786, 0.0722, 0.2946], ["Ba", "4e", 0.1908, 0.0818, 0.9307], ["Ba", "4e", 0.3387, 0.0835, 0.5885], ["Ba", "4e", 0.366, 0.7077, 0.5697], ["Ge", "4e", 0.0267, 0.702, 0.9253], ["Ge", "4e", 0.4449, 0.0748, 0.2004], ["O", "4e", 0.0591, 0.1434, 0.7124], ["O", "4e", 0.0881, 0.647, 0.4125], ["O", "4e", 0.1185, 0.2043, 0.4788], ["O", "4e", 0.17, 0.6077, 0.9906], ["O", "4e", 0.2721, 0.0064, 0.1527], ["O", "4e", 0.4231, 0.0392, 0.8216], ["O", "4e", 0.4541, 0.1081, 0.3574], ["O", "4e", 0.4673, 0.2013, 0.1081]], "relaxed_in": "r²SCAN", "before_relaxation": {"source": "a calculated one from the Materials Project", "space_group": "P2_1/c", "cell": {"a": 9.253, "b": 11.16, "c": 11.119, "beta": 94.48}, "sites": [["Ba", "4e", 0.0878, 0.0716, 0.2943], ["Ba", "4e", 0.1807, 0.0789, 0.9278], ["Ba", "4e", 0.3412, 0.0846, 0.5898], ["Ba", "4e", 0.3688, 0.7088, 0.577], ["Ge", "4e", 0.0267, 0.7028, 0.9281], ["Ge", "4e", 0.4557, 0.0773, 0.2012], ["O", "4e", 0.0461, 0.1422, 0.7128], ["O", "4e", 0.0764, 0.6429, 0.4153], ["O", "4e", 0.1248, 0.2025, 0.4807], ["O", "4e", 0.1687, 0.614, 0.9986], ["O", "4e", 0.2841, 0.0159, 0.1467], ["O", "4e", 0.418, 0.0402, 0.8241], ["O", "4e", 0.456, 0.1014, 0.361], ["O", "4e", 0.4956, 0.2114, 0.1247]]}}, "values": {"formation_energy_eV_per_atom": -2.662, "energy_above_hull_meV_per_atom": 56, "cohesive_energy_eV_per_atom": 5.42, "band_gap_eV": 4.14, "gap_is_direct": false, "least_direct_gap_eV": 4.19, "density_g_per_cm3": 4.95, "volume_Å3_per_atom": 19.72, "magnetic_order": "none", "dimensions_of_bonding": 3, "is_polar": false, "nearest_neighbours_Å": {"Ge–O": 1.76, "Ba–O": 2.51}, "neighbours": {"Ba1": "8 O at 2.51 to 3.45 Å and 1 Ge at 3.41 Å", "Ba2": "7 O (5 at 2.52 to 2.70 and 2 at 3.28 to 3.31 Å)", "Ba3": "7 O at 2.60 to 3.06 Å", "Ba4": "6 O at 2.59 to 3.00 Å", "Ge1 and Ge2": "4 O at 1.76 to 1.77 Å [GeO₄ tetrahedron, angles 104 to 114°]", "O1": "1 Ge at 1.77 Å and 4 Ba (2 at 2.68 to 2.69 and 2 at 3.06 to 3.27 Å)", "O2": "1 Ge at 1.77 Å and 4 Ba at 2.70 to 3.28 Å", "O3, O5 and O6": "1 Ge at 1.77 Å and 3 Ba at 2.51 to 2.85 Å", "O4 and O7": "1 Ge at 1.76 to 1.77 Å and 4 Ba (3 at 2.68 to 3.00 and 1 at 3.43 to 3.45 Å)", "O8": "1 Ge at 1.76 Å and 3 Ba (1 at 2.59, 1 at 2.65 and 1 at 3.31 Å)"}, "shortest_distances_of_other_pairs_Å": {"Ba–Ge": 3.39, "Ba–Ba": 3.73}, "lowest_mixture_of_other_formulas": [{"formula": "Ba3GeO5", "space_group": "P4/ncc", "share_of_atoms": 0.643, "formation_energy_eV_per_atom": -2.738, "structure_is_from": "the Materials Project"}, {"formula": "BaGeO3", "space_group": "C2/c", "share_of_atoms": 0.357, "formation_energy_eV_per_atom": -2.502, "structure_is_from": "OQMD"}], "energy_above_that_mixture_meV_per_atom": -8}, "measured": ["Measured on Ba2GeO4 (orthorhombic, Pnma): density 5.71 g/cm³."], "notes_on_the_results": {"notes": ["DFT reaches this structure both by itself and after a learned potential has taken the relaxation's first steps. No distortion of lower symmetry was looked for, except any that an order of spins or orbitals brings, so the crystal may be unstable against one.", "Through its 6 to 8 O, each Ba shares a face with 0 to 1 Ba, edges with 4 to 8 Ba and 2 to 4 Ge, and corners with 1 to 9 Ba and 0 to 3 Ge. Through its 4 O, Ge1 shares edges with 6 Ba, and corners with 3 Ba. Through its 4 O, Ge2 shares edges with 4 Ba, and corners with 5 Ba.", "The crystal lies 56 meV per atom above another structure of this formula, one from the Materials Project in space group P2_1/c too but with its atoms arranged differently. That structure has a formation energy of −2.717 eV per atom and 17.1 Å³ per atom, and is listed with 28 atoms in its primitive cell. On its own mesh of k-points, that structure's gap is 4.9 eV in r²SCAN.", "No moments survive from a start with parallel spins.", "The band gap is indirect, from the zone-boundary point k = (0.5, 0, 0) to Γ. The least direct gap lies at Γ. Here k is in the reciprocal axes of the conventional cell."]}, "run_times": {"relaxation_and_ground_state": ["The learned potential PET-MAD, first guess at the structure, which DFT may not use (56 atoms): 30 s on 4 vCPUs (AMD EPYC).", "r²SCAN single point, 3 runs (56 atoms): from 20 s (12 k-points, spin-polarised) to 25 s (36 k-points) on 16 vCPUs (AMD EPYC), summing to 69 s.", "r²SCAN relaxation, 2 runs (56 atoms, 5 steps): 20 s (8 k-points) and 23 s (12 k-points) on 16 vCPUs (AMD EPYC).", "r²SCAN single point with band energies, 3 runs (56 atoms, 12 k-points): from 22 s (bands at 15 k-points) to 50 s (bands at 56 k-points) on 16 vCPUs (AMD EPYC), summing to 95 s.", "Together these used 57 vCPU-minutes."]}}